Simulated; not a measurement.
{"material": "amorphous SiO₂/largely crystalline HfO₂ with an oxide layer of 50% Cs and 50% Gd", "family": "dipole layers between amorphous silica and largely crystalline hafnia", "design": {"dopant": "Gd", "codopant": "Cs", "share": 50}, "added_cations_1e14_per_cm2": {"Cs": 3.63, "Gd": 3.63}, "method": "Learned potentials made this structure. NEP89 quenched the two films, and PET-MAD relaxed them, and then, with every mass set to 25 u, melted the middle of the stack at 5000 K, held it at 3200 K for 4.5 ps, cooled it to 1400 K in 9 ps and then to 100 K, and relaxed it. r²SCAN in VASP at 420 eV (PAW, Γ point, dipole correction) then relaxed it for up to 12 steps, towards 0.12 eV/Å. Atoms tagged 0 stayed where the potentials put them, and those tagged 2 moved as one body. A threshold shift is the vacuum step of a blank, which is the same stack with a layer of HfO₂, less this stack's. The learned potential is poor for open 4f shells, so it melted Y in place of Gd, and only the DFT relaxation tells the two apart. There Gd is trivalent, with its 4f electrons held in the core, so their levels are left out of the gap. Our DFT code has no PAW file of Eu, Gd or Yb with 4f in the core, so VASP calculated these cells. The undoped ones are our DFT code's.", "check_against_measurements": "This method missed its check: for six elements, differences between mean shifts were 0.32 V off, where 0.25 was allowed and predicting no change gives 0.44. That supports a large change's direction, and not its size. The other quantities are unchecked. No measured shift was compared for Cs. Measured with Gd alone, in other stacks: about −0.35 V from a cap of unknown dose, though +0.11 V without the gate's silicon overlayer (Caraveo-Frescas et al., Applied Physics Letters, 2012).", "limits": "There is no silicon channel, gate metal or fixed charge, and the layer was put at the interface by hand. The potentials have no explicit long-range electrostatics. PET-MAD's energies favour large dipoles more than r²SCAN's do, so it probably exaggerates differences between layers. The slab's free faces can set its gap. The melt's height is fixed by an assumed volume for each oxide, which the added thickness mostly repeats.", "note": "This is one small glass. Its step scatters from glass to glass by 0.6 to 1.2 V, depending on the layer, so only the mean of many is a prediction. A state's shares are of its weight inside VASP's PAW spheres, and another division would give other shares.", "zero_of_the_shifts": "The blank only adds HfO₂ to HfO₂, which should shift nothing, yet its vacuum step lies 0.26 ± 0.05 V from that of the stack with no layer, for an unknown cause. So the zero of these shifts is unsure by about that much, and those from the blank were mostly more negative than the measured ones.", "threshold_shift_of_all_cells_V": {"mean": -1.103, "standard_error": 0.09, "cells": 126, "mean_from_the_stack_with_no_layer": -0.842}, "r2SCAN": {"vacuum_step_hafnia_less_silica_eV": -0.167, "slab_gap_eV": 3.958, "highest_filled_state_shares": {"O": 0.92, "Si": 0.0, "Hf": 0.05, "Gd": 0.03, "Cs": 0.0}, "lowest_empty_state_shares": {"O": 0.46, "Si": 0.24, "Hf": 0.03, "Gd": 0.21, "Cs": 0.06}, "threshold_shift_V": -0.86, "largest_force_left_eV_per_angstrom": 0.701, "dopants": {"Cs": {"effective_coordination_number": 5.14, "oxygen_bond_angstrom": 3.092, "share_of_its_oxygens_on_Si": 0.56, "share_of_its_oxygens_on_Hf": 0.44}, "Gd": {"effective_coordination_number": 4.56, "oxygen_bond_angstrom": 2.248, "share_of_its_oxygens_on_Si": 0.29, "share_of_its_oxygens_on_Hf": 0.71}}, "Si_O_Si_bridges": 45, "oxygens_on_one_Si": 6, "O_O_bonds": 0}, "structure_from_the_learned_potentials": {"cell_angstrom": [10.5, 10.5, 30.0], "elements": "O Si O Si O O O O O O Si O Si O O O O Si O Si O O O Si O O Si O O O O Si Si Si O O Si O Si O O O O O O O Si Si Si O Si O Si Si O Si O O O O Si O Si Si O O O O O O Si O O Hf O O O O O O O Hf O O Hf O O Hf Hf Hf Hf O O O O O Hf O O O O O Hf O Hf Hf Hf O Hf O Hf Hf O O O Hf O Hf Hf O O O O Hf O O O O O O Hf O O Hf O O Hf O O Hf Hf O O O O Gd Cs Cs O O Gd Cs O Cs Gd O O Gd O O", "tags": "1000110001011011010110111001100111110001110011100010011110000100000001001121121222111222111222112121122121211221121121122122122221122211211222111111111111111111", "positions_angstrom": [[0.897, 3.684, 9.882], [8.499, 0.38, 6.482], [6.005, 5.307, 8.074], [9.253, 5.872, 7.017], [6.956, 2.546, 12.193], [6.792, 3.989, 10.163], [2.183, 1.842, 8.262], [8.112, 10.235, 7.925], [0.698, 2.908, 6.342], [6.905, 8.841, 9.29], [9.8, 2.844, 7.189], [7.575, 6.811, 10.534], [0.981, 2.153, 9.316], [5.594, 0.103, 7.455], [2.411, 3.633, 11.848], [8.854, 1.087, 11.166], [1.512, 9.627, 7.931], [6.843, 9.586, 13.468], [10.091, 1.973, 8.526], [8.312, 7.857, 9.491], [4.251, 3.83, 9.664], [7.318, 10.379, 5.47], [6.568, 1.033, 9.804], [3.64, 4.355, 11.072], [6.572, 10.459, 12.086], [7.854, 5.862, 6.184], [1.434, 7.113, 6.167], [8.119, 8.531, 16.786], [3.004, 8.321, 9.855], [1.994, 0.681, 5.902], [9.397, 4.352, 7.555], [9.868, 9.896, 14.126], [10.312, 1.353, 11.788], [0.842, 4.045, 11.484], [8.243, 10.23, 14.044], [5.088, 7.355, 11.489], [5.011, 2.874, 6.267], [5.503, 6.865, 5.966], [4.252, 7.87, 5.974], [7.108, 8.021, 12.968], [2.514, 7.943, 12.282], [0.957, 1.164, 10.616], [9.069, 6.907, 8.28], [4.816, 9.271, 5.258], [9.546, 8.482, 10.305], [3.157, 5.855, 10.768], [6.438, 4.034, 11.754], [2.5, 8.381, 8.323], [2.096, 2.129, 6.658], [8.59, 2.023, 6.459], [3.482, 7.394, 11.15], [5.71, 4.23, 5.686], [5.738, 3.947, 8.95], [6.648, 6.957, 11.835], [6.895, 5.418, 12.482], [7.26, 1.167, 11.291], [0.343, 5.478, 11.901], [1.685, 7.072, 7.787], [0.053, 6.23, 6.049], [9.991, 10.393, 6.176], [1.025, 9.971, 6.401], [4.852, 4.066, 12.118], [6.66, 10.376, 8.637], [6.28, 5.552, 6.473], [3.852, 8.416, 7.441], [5.303, 1.534, 5.385], [3.381, 3.003, 6.233], [5.571, 2.79, 7.811], [1.128, 8.597, 5.572], [10.432, 2.913, 12.282], [5.718, 0.02, 5.832], [2.946, 6.941, 5.482], [4.9, 7.587, 20.342], [9.822, 6.299, 20.573], [6.414, 9.224, 22.922], [6.157, 9.481, 19.105], [0.127, 6.058, 18.764], [6.412, 3.977, 22.923], [1.345, 2.728, 20.784], [8.165, 3.651, 24.734], [8.164, 8.902, 24.735], [4.662, 5.091, 23.217], [6.573, 4.205, 18.705], [1.12, 0.249, 21.155], [6.844, 8.266, 20.528], [9.913, 9.225, 22.918], [1.171, 1.208, 24.682], [8.163, 10.34, 23.208], [1.476, 4.026, 19.014], [3.081, 1.533, 20.482], [8.236, 3.216, 18.192], [9.916, 1.25, 22.727], [4.665, 1.208, 24.681], [2.91, 3.978, 22.924], [1.226, 3.958, 17.022], [10.282, 8.175, 20.67], [4.664, 10.338, 23.209], [2.934, 2.699, 18.881], [1.161, 3.648, 24.742], [7.256, 1.331, 18.251], [8.131, 5.142, 21.132], [6.413, 6.501, 22.732], [2.913, 7.754, 24.313], [9.952, 3.382, 19.248], [2.913, 2.502, 24.309], [9.188, 7.054, 17.456], [9.914, 2.504, 24.31], [2.377, 8.038, 19.774], [0.805, 9.434, 19.633], [1.159, 8.902, 24.736], [1.163, 5.089, 23.216], [10.081, 1.826, 20.651], [3.612, 8.333, 17.383], [2.916, 1.255, 22.721], [0.116, 6.506, 16.09], [3.172, 6.34, 20.606], [4.659, 3.649, 24.737], [6.371, 4.018, 20.594], [4.093, 9.079, 19.123], [9.916, 3.974, 22.923], [8.156, 1.212, 24.679], [1.248, 5.426, 21.03], [1.169, 6.461, 24.685], [1.162, 10.341, 23.208], [7.916, 2.417, 20.532], [2.918, 6.504, 22.729], [2.912, 9.229, 22.927], [9.913, 6.5, 22.732], [8.165, 6.46, 24.687], [4.681, 5.051, 21.12], [6.523, 0.886, 20.147], [6.412, 1.251, 22.723], [4.664, 8.898, 24.735], [6.414, 7.752, 24.314], [10.04, 0.546, 19.097], [7.827, 10.042, 21.049], [9.914, 7.757, 24.311], [0.19, 8.631, 17.858], [2.7, 0.049, 19.089], [6.411, 2.503, 24.307], [8.165, 5.09, 23.214], [4.664, 6.458, 24.691], [4.621, 10.455, 20.957], [2.858, 5.557, 18.813], [8.953, 2.504, 16.463], [1.794, 7.042, 17.488], [5.729, 7.124, 15.8], [2.339, 1.119, 16.436], [10.358, 10.424, 15.541], [10.141, 8.4, 13.67], [8.95, 10.48, 17.189], [3.479, 0.304, 12.249], [5.622, 9.813, 14.426], [6.222, 2.078, 15.268], [10.116, 4.379, 15.813], [8.132, 7.238, 19.46], [8.534, 5.106, 17.09], [0.326, 7.636, 11.862], [0.161, 0.344, 12.974], [5.139, 2.375, 20.466]]}, "structure_after_r2SCAN": {"cell_angstrom": [10.5, 10.5, 30.0], "elements": "O Si O Si O O O O O O Si O Si O O O O Si O Si O O O Si O O Si O O O O Si Si Si O O Si O Si O O O O O O O Si Si Si O Si O Si Si O Si O O O O Si O Si Si O O O O O O Si O O Hf O O O O O O O Hf O O Hf O O Hf Hf Hf Hf O O O O O Hf O O O O O Hf O Hf Hf Hf O Hf O Hf Hf O O O Hf O Hf Hf O O O O Hf O O O O O O Hf O O Hf O O Hf O O Hf Hf O O O O Gd Cs Cs O O Gd Cs O Cs Gd O O Gd O O", "tags": "1000110001011011010110111001100111110001110011100010011110000100000001001121121222111222111222112121122121211221121121122122122221122211211222111111111111111111", "positions_angstrom": [[0.909, 3.51, 9.988], [8.499, 0.38, 6.482], [6.005, 5.307, 8.074], [9.253, 5.872, 7.017], [7.028, 2.516, 12.176], [6.796, 3.947, 10.148], [2.183, 1.842, 8.262], [8.112, 10.235, 7.925], [0.698, 2.908, 6.342], [6.884, 8.815, 9.248], [9.8, 2.844, 7.189], [7.608, 6.789, 10.514], [0.975, 2.033, 9.335], [5.594, 0.103, 7.455], [2.471, 3.526, 11.905], [8.875, 0.955, 11.181], [1.512, 9.627, 7.931], [6.85, 9.511, 13.568], [10.091, 1.973, 8.526], [8.3, 7.855, 9.473], [4.248, 3.878, 9.654], [7.318, 10.379, 5.47], [6.572, 0.961, 9.862], [3.639, 4.311, 11.098], [6.598, 10.444, 12.219], [7.854, 5.862, 6.184], [1.434, 7.113, 6.167], [8.576, 7.248, 16.798], [2.965, 8.241, 9.857], [1.994, 0.681, 5.902], [9.397, 4.352, 7.555], [9.905, 9.416, 14.018], [10.362, 1.056, 11.785], [0.866, 3.809, 11.6], [8.334, 9.916, 14.131], [5.1, 7.228, 11.362], [5.011, 2.874, 6.267], [5.503, 6.865, 5.966], [4.252, 7.87, 5.974], [6.996, 7.971, 12.952], [2.562, 7.897, 12.32], [0.962, 0.942, 10.555], [9.069, 6.907, 8.28], [4.816, 9.271, 5.258], [9.538, 8.508, 10.248], [3.057, 5.794, 10.843], [6.47, 3.979, 11.751], [2.5, 8.381, 8.323], [2.096, 2.129, 6.658], [8.59, 2.023, 6.459], [3.486, 7.331, 11.163], [5.71, 4.23, 5.686], [5.738, 3.947, 8.95], [6.656, 6.905, 11.799], [6.915, 5.382, 12.438], [7.285, 1.1, 11.351], [0.255, 5.207, 11.962], [1.685, 7.072, 7.787], [0.053, 6.23, 6.049], [9.991, 10.393, 6.176], [1.025, 9.971, 6.401], [4.882, 4.024, 12.102], [6.66, 10.376, 8.637], [6.28, 5.552, 6.473], [3.852, 8.416, 7.441], [5.303, 1.534, 5.385], [3.381, 3.003, 6.233], [5.571, 2.79, 7.811], [1.128, 8.597, 5.572], [10.6, 2.565, 12.395], [5.718, 0.02, 5.832], [2.946, 6.941, 5.482], [5.32, 6.2, 20.393], [10.274, 4.91, 20.567], [6.842, 7.833, 22.917], [6.576, 8.108, 19.155], [0.576, 4.713, 18.76], [6.84, 2.586, 22.918], [1.85, 1.318, 20.747], [8.593, 2.26, 24.729], [8.592, 7.512, 24.73], [5.09, 3.701, 23.212], [6.959, 2.841, 18.773], [1.516, -1.145, 21.163], [7.266, 6.879, 20.556], [10.341, 7.834, 22.913], [1.599, -0.182, 24.676], [8.591, 8.949, 23.203], [1.975, 2.6, 18.977], [3.556, 0.158, 20.475], [8.701, 1.945, 18.331], [10.344, -0.14, 22.722], [5.093, -0.182, 24.676], [3.339, 2.587, 22.919], [1.695, 2.614, 16.996], [10.757, 6.776, 20.651], [5.093, 8.948, 23.204], [3.426, 1.262, 18.809], [1.59, 2.258, 24.736], [7.633, 0.018, 18.354], [8.56, 3.751, 21.129], [6.842, 5.11, 22.727], [3.341, 6.364, 24.308], [10.447, 2.041, 19.321], [3.341, 1.111, 24.304], [9.637, 5.765, 17.487], [10.342, 1.114, 24.304], [2.809, 6.636, 19.764], [1.24, 8.058, 19.621], [1.587, 7.511, 24.73], [1.591, 3.699, 23.211], [10.562, 0.445, 20.678], [4.069, 7.019, 17.417], [3.344, -0.136, 22.716], [0.476, 5.172, 16.072], [3.589, 4.965, 20.621], [5.087, 2.258, 24.732], [6.779, 2.641, 20.659], [4.524, 7.695, 19.195], [10.345, 2.583, 22.917], [8.584, -0.179, 24.674], [1.684, 4.03, 21.038], [1.598, 5.071, 24.68], [1.59, 8.95, 23.203], [8.371, 1.052, 20.567], [3.346, 5.114, 22.724], [3.34, 7.839, 22.922], [10.341, 5.11, 22.726], [8.593, 5.07, 24.682], [5.093, 3.659, 21.136], [6.973, -0.496, 20.214], [6.84, -0.139, 22.718], [5.093, 7.508, 24.73], [6.842, 6.362, 24.308], [10.464, -0.815, 19.12], [8.265, 8.638, 21.075], [10.342, 6.366, 24.306], [0.69, 7.295, 17.825], [3.134, -1.352, 19.147], [6.84, 1.113, 24.302], [8.593, 3.7, 23.209], [5.092, 5.068, 24.686], [5.054, 9.071, 20.983], [3.311, 4.14, 18.844], [9.255, 1.225, 16.606], [2.252, 5.618, 17.47], [6.165, 6.567, 15.499], [2.764, -0.712, 16.374], [10.616, 9.566, 15.447], [10.006, 7.951, 13.393], [9.272, 9.308, 17.203], [3.566, 0.26, 12.423], [5.669, 9.695, 14.594], [5.584, 1.65, 16.609], [10.483, 3.003, 15.846], [8.578, 5.891, 19.503], [8.986, 3.792, 17.25], [0.403, 7.366, 11.617], [0.166, -0.035, 12.919], [5.578, 0.986, 20.48]]}, "run_times": ["melt and quench of 2 cells with the learned potential PET-MAD, 64 runs (160 atoms): 2,176 to 5,678 s each on 4 vCPUs (AMD EPYC, Intel Xeon).", "r²SCAN relaxation in VASP, 126 runs (160 atoms): 1,190 to 7,216 s each on 16 vCPUs (AMD EPYC, Intel Xeon).", "HSE06 single point in VASP, 4 runs (160 atoms): 1,273 to 1,780 s each on 16 vCPUs (AMD EPYC, Intel Xeon)."]}